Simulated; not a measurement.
{"formula": "KAu(SO4)2", "space_group": "C2/c", "property": "Seebeck coefficient against doping and temperature", "of": {"carriers": "holes"}, "method": {"name": "Boltzmann equation at a constant relaxation time, on r²SCAN's bands with spin–orbit coupling", "program": "The DFT code and BoltzTraP2 26.3.1", "known_error": "In our only tests with gaps over 1 eV in r²SCAN, on three oxides and TiCoSb, whose gaps reach 2.2 eV, it fell short of all 14 measured coefficients, typically by a third. Our checks add no k-points between the lines that a note describes, so a value can occasionally be off by several times what they show, above all where many bands cross near an edge, as in a supercell."}, "notes": ["Each mass is that of one parabolic band with as many holes and the same conductivity or Seebeck coefficient.", "While one sign of carrier conducts, the coefficient depends on how the relaxation time changes with energy, and not on its length. The second set of values has scattering in proportion to the density of states, which in doped crystals missed measurements by more, nearly always falling short, and sometimes had the wrong sign.", "The highest power factor is sought among the dopings of 10¹⁷ to 10²¹ per cm³ that give the coefficient the carriers' own sign, and leave the Fermi level within 0.5 eV of the gap.", "Doping only moves the Fermi level in the static crystal's bands, which is crude at 10²¹ per cm³. Phonon drag and polarons are left out, and whether the crystal can be so doped or so heated isn't calculated.", "The remaining notes are on the crystal's structure and ground state.", "In our tests on compounds of Rh, Ir, Pd, Pt or Au with oxygen or a halogen, the gap in r²SCAN was typically 30 to 50% narrower than HSE06's, which may itself be too wide."], "caution": "Some of these results are doubtful; see the notes after them.", "structure": {"cell": {"a": 11.157, "b": 7.267, "c": 9.462, "beta": 118.41}, "sites": [["K", "4e", 0, 0.4759, 0.25], ["Au", "4a", 0, 0, 0], ["S", "8f", 0.199, 0.0174, 0.861], ["O", "8f", 0.1142, 0.112, 0.2171], ["O", "8f", 0.1479, 0.2017, 0.8207], ["O", "8f", 0.1581, 0.4881, 0.5844], ["O", "8f", 0.1731, 0.064, 0.495]], "relaxed_in": "r²SCAN", "starting_structure": "a measured one from the Crystallography Open Database"}, "values": {"net_doping_per_cm3": [1e+18, 1e+19, 1e+20, 1e+21], "seebeck_coefficient_microvolt_per_K": {"300 K": [730, 532, 335, 144], "600 K": [775, 577, 378, 176], "900 K": [791, 593, 394, 191]}, "seebeck_coefficient_with_scattering_by_density_of_states_microvolt_per_K": {"300 K": [701, 503, 308, 146], "600 K": [785, 587, 389, 194], "900 K": [806, 608, 409, 207]}, "seebeck_coefficient_by_axis_microvolt_per_K": {"best conducting": {"300 K": [745, 546, 349, 156], "600 K": [784, 585, 386, 182], "900 K": [796, 598, 399, 195]}, "second": {"300 K": [671, 472, 274, 72], "600 K": [718, 520, 321, 119], "900 K": [751, 552, 354, 155]}, "third": {"300 K": [699, 500, 302, 99], "600 K": [734, 536, 337, 131], "900 K": [753, 555, 356, 151]}}, "conductivity_over_relaxation_time_1e18_per_ohm_m_s": {"300 K": [0.0053, 0.053, 0.52, 4.8], "600 K": [0.0044, 0.044, 0.43, 4.1], "900 K": [0.0037, 0.037, 0.37, 3.5]}, "conductivity_over_relaxation_time_by_axis_1e18_per_ohm_m_s": {"best conducting": {"300 K": [0.012, 0.12, 1.2, 12], "600 K": [0.011, 0.11, 1.1, 11], "900 K": [0.0099, 0.099, 0.98, 9.4]}, "second": {"300 K": [0.0026, 0.026, 0.25, 1.6], "600 K": [0.0013, 0.013, 0.13, 0.99], "900 K": [0.0009, 0.009, 0.088, 0.72]}, "third": {"300 K": [0.00077, 0.0077, 0.076, 0.6], "600 K": [0.00047, 0.0047, 0.046, 0.38], "900 K": [0.00033, 0.0033, 0.032, 0.28]}}, "undoped_seebeck_coefficient_microvolt_per_K": {"900 K": null}, "undoped_seebeck_coefficient_with_scattering_by_density_of_states_microvolt_per_K": {"900 K": null}, "undoped_seebeck_coefficient_by_axis_microvolt_per_K": {"best conducting": {"900 K": null}, "second": {"900 K": 570}, "third": {"900 K": 505}}, "undoped_conductivity_over_relaxation_time_1e18_per_ohm_m_s": {"900 K": 4.6e-05}, "undoped_conductivity_over_relaxation_time_by_axis_1e18_per_ohm_m_s": {"best conducting": {"900 K": 0.00013}, "second": {"900 K": 7.9e-06}, "third": {"900 K": 3e-06}}, "undoped_carriers_of_each_sign_per_cm3": {"900 K": 6500000000000000.0}, "fermi_level_below_the_valence_band_top_eV": {"300 K": [-0.16, -0.1, -0.04, 0.04], "600 K": [-0.37, -0.25, -0.13, 0.01], "900 K": [-0.59, -0.41, -0.23, -0.03]}, "conductivity_mass_in_electron_masses": {"300 K": [5.3, 5.3, 5.4, 5.8], "600 K": [6.5, 6.5, 6.5, 6.9], "900 K": [7.6, 7.6, 7.7, 8.1]}, "seebeck_mass_in_electron_masses": {"300 K": [6.3, 6.3, 6.2, 5.8], "600 K": [4.4, 4.4, 4.4, 3.9], "900 K": [3.4, 3.3, 3.3, 3.0]}, "highest_power_factor_over_relaxation_time_1e10_W_per_m_K2_s": {"300 K": 10, "600 K": 13, "900 K": 13}, "doping_at_that_power_factor_per_cm3": {"300 K": 7e+20, "600 K": 8e+20, "900 K": 9e+20}, "seebeck_coefficient_at_that_power_factor_microvolt_per_K": {"300 K": 172, "600 K": 193, "900 K": 198}, "gap_of_these_bands_eV": 1.97}, "ground_state": {"method": "r²SCAN", "program": "dft", "energy_above_hull_meV_per_atom": 0, "magnetic_order": "none"}, "notes_on_the_results": {"notes": ["The holes are so heavy that they may hop rather than move in bands, which the calculation assumes.", "The bands have a gap of 1.97 eV, against a gap of 1.92 eV without spin–orbit coupling.", "Within 0.3 eV of their top, the valence bands have maxima at the zone-boundary point k = (1, 0, 0) (one valley). Here k is in the reciprocal axes of the conventional cell. Valleys with a barrier of under 15 meV between them count as one. Where two bands cross, the interpolation can make the crossing look like a valley.", "The sums count the calculated bands' states within 1.2 eV of the band edges, with BoltzTraP2's limit on the Fermi function's argument (fd._FD_XMAX) set to 60. For the second set, our script finds the mean squared velocity at each energy in bins of 0.005 meV, on up to eight randomly shifted k-meshes.", "BoltzTraP2 interpolated the bands from 1,106 k-points that symmetry leaves distinct, and misses further points near the edges by about 1 meV. The crystal's lattice planes lie up to 8.3 Å apart, so each k-point near a band edge was put on a line of 16 across the zone, at right angles to those planes. As a check, the sums were repeated with lines of half as many, and with a Fourier series that is smoother from one line to the next, each time with other random shifts. That changes the given tables of Seebeck coefficients and conductivities by 3% or less, with a coefficient's size taken as at least 86 μV/K and at most 500. Any that it changes by over 5%, or doesn't give, is null, as is an axis's coefficient wherever its conductivity is. So is any mass or power factor that rests on one, or itself changes by over 10%, or whose best doping isn't settled.", "The undoped values hang on the gap, and the coefficient above all on the assumption that electrons and holes have the same relaxation time. At 900 K they hold only for a perfect crystal, since a real one's defects can outnumber so few carriers. At 300 and 600 K so few carriers cross the gap that they aren't given.", "The values without an axis are for grains of all orientations side by side. In so low a symmetry the axes are the conductivity's principal ones, which are found anew at each doping and temperature. It can conduct under 5% as well along the third as it does at best, so the coefficient there is of little use."]}, "run_times": {"this_property": ["r²SCAN+SOC single point with band energies, 2 runs (24 atoms, 36 k-points): 20 s (bands at 42 k-points) and 2.6 min (bands at 131 k-points) on 16 vCPUs.", "r²SCAN+SOC single point with band energies, 5 runs (24 atoms, 36 k-points, bands at 195 k-points): 99 s to 2.1 min each on 16 vCPUs (Intel Xeon), summing to 9.5 min.", "BoltzTraP2, band interpolation and Boltzmann transport, 3 runs (24 atoms, 14 bands): from 23 s (562 irreducible k-points) to 26 s (1,106 irreducible k-points) on 4 vCPUs (AMD EPYC), summing to 72 s.", "BoltzTraP2, band interpolation and search for valleys (24 atoms, 14 bands, 137 irreducible k-points): 2 s on 4 vCPUs (AMD EPYC).", "Together these used 3.4 vCPU-hours."]}}